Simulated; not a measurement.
{"formula": "CuZn2GaSe4", "space_group": "I-42m", "property": "point defect", "of": {"defect": "Ga on Zn's site"}, "method": {"name": "HSE06 supercell at one k-point, with the atoms held where r²SCAN left them after a search in PBEsol, and corrected for its size", "program": "VASP 6.6.1, with our DFT code for the band gap and the permittivities, and pydefect 0.10.1 for the correction", "known_error": "This sort of defect wasn't checked systematically, but donors' levels deeper than 0.1 eV were 0.3 eV from measured ones on average, and anion vacancies' 0.5 eV."}, "notes": ["Charges from +1 to −1 were calculated, in a supercell of 48 atoms whose images lie 10.5 Å apart. There, at one mean-value k-point, away from Γ, VASP relaxed eleven defect structures with PBEsol, and then, with r²SCAN, the best at each charge that the defect held. A relaxation stops, often at its first step in the second functional, once it is predicted to gain under 4 meV more in the first or 8 meV in the second, and that gain is counted. One that runs out of steps may have up to 50 meV left. The size correction (after Kumagai and Oba) uses a static permittivity of 10.3 to 10.5 by axis.", "Only the nearest neighbours are listed, so longer bonds may be left out.", "A shallow level's depth isn't the hybrid's own, since the model takes its mass and permittivity from the study in r²SCAN.", "The remaining notes are on the crystal's structure and ground state.", "r²SCAN puts Cu's and Ag's filled d levels too high, so such a compound's gap is typically 0.6 to 1.1 eV too narrow, and can close."], "structure": {"cell": {"a": 5.641, "c": 11.197}, "sites": [["Cu", "2a", 0, 0, 0], ["Zn", "4d", 0, 0.5, 0.25], ["Ga", "2b", 0, 0, 0.5], ["Se", "8i", 0.2492, 0.2492, 0.1226]], "relaxed_in": "r²SCAN", "starting_structure": "a calculated one from the Materials Project"}, "values": {"host_band_gap_eV": 1.8, "stable_charges": [1, 0], "transition_levels": [{"charges": "+1/0", "above_valence_band_eV": 1.78, "below_conduction_band_eV": 0.02, "kind": "shallow donor"}]}, "ground_state": {"method": "r²SCAN", "program": "our DFT code", "energy_above_hull_meV_per_atom": 4, "magnetic_order": "none"}, "notes_on_the_results": {"notes": ["VASP then ran HSE06 on three of the defect's structures and on the perfect cell, with the atoms held. Those are the states that were stable in r²SCAN or might become so, and the hybrid hasn't tested any other charge. The valence-band top is the perfect cell's highest level, moved by r²SCAN's step from its k-point to the true top, and the gap of 1.8 eV is HSE06's by our DFT code.", "As the Fermi level rises through the gap, the defect's charge goes from +1 to 0. (+1/0) is shallow: no deeper state of its electron was found, and a hydrogen-like model with a calculated band mass of 0.12 free-electron masses binds it by roughly 0.016 eV. No negative state was found to be stable in the gap (though the crossing (+1/−1) lies only 0.29 eV inside the conduction band).", "Counting from the valence-band top, the study from r²SCAN's energies, in the same gap, has (+1/0) shallow, about 0.016 eV from the conduction-band bottom by a hydrogen-like model.", "At a charge of +1, it has 4 Se at 2.43 Å, where Zn had 4 Se at 2.45 Å."]}, "run_times": {"this_property": ["Our DFT code, r²SCAN single point (8 atoms, 75 k-points): 8 s on 4 vCPUs (Intel Xeon 6975P-C).", "Our DFT code, HSE06 single point (8 atoms, 75 k-points): 33 s on 16 vCPUs (AMD EPYC).", "Our DFT code, r²SCAN single point with band energies (8 atoms, 5×5×5 k-mesh, bands at 4 k-points): 11 s on 4 vCPUs (AMD EPYC).", "Our DFT code, r²SCAN DFPT Γ-point phonons, permittivity and Born charges with their ground state (8 atoms, 147 k-points, 8×8×8 k-mesh for the density and further k-points of its own for the field's response): 67 s on 16 vCPUs (AMD EPYC).", "pydefect, finite-size charge corrections, 19 runs: 2 to 3 s each on 4 vCPUs (AMD EPYC), summing to 43 s.", "Its runs, timed or not, include those on the perfect crystal, and the semilocal search for the defect's structures."]}}